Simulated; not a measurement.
{"formula": "HfSiO4", "space_group": "I4_1/amd", "property": "point defect", "of": {"defect": "Al on Si's site"}, "method": {"name": "HSE06 supercell at one k-point, with the atoms relaxed from where r²SCAN left them after a search in PBEsol, and corrected for its size, with r²SCAN's changes of energy in a larger supercell of 252 atoms", "program": "VASP 6.6.1, with our DFT code for the band gap and the permittivities, and pydefect 0.10.1 for the correction", "known_error": "Only two deep acceptors' levels were checked, which were 0.06 and 0.13 eV deeper than measured; it binds localised holes less deeply than our study in r²SCAN, by up to 2 eV in the widest gaps; those tests had no larger supercell and no relaxation in the hybrid."}, "notes": ["Charges from +1 to −1 were calculated, in a supercell of 96 atoms whose images lie 11.1 Å apart. There, at one mean-value k-point, away from Γ, VASP relaxed nine defect structures with PBEsol, and then, with r²SCAN, the best at each charge that the defect held. A relaxation stops, often at its first step in the second functional, once it is predicted to gain under 4 meV more in the first or 8 meV in the second, and that gain is counted. One that runs out of steps may have up to 50 meV left. The size correction (after Kumagai and Oba) uses a static permittivity of 11.6.", "Only the nearest neighbours are listed, so longer bonds may be left out.", "The remaining notes are on the crystal's structure and ground state.", "The gap in r²SCAN is typically 20 to 30% too narrow, by our tests."], "caution": "Some of these results are doubtful; see the notes after them.", "values": {"host_band_gap_eV": 7.23, "stable_charges": [0, -1], "further_charges_may_be_stable": true, "transition_levels": [{"charges": "0/-1", "above_valence_band_eV": 0.66, "below_conduction_band_eV": 6.57}], "capture_of_a_carrier": {"charge_before": 0, "captures": "electron", "zero_phonon_line_eV": 6.57, "relaxation_energy_eV": 1.36, "mean_phonon_energy_meV": 61, "huang_rhys_factor": 22.5, "classical_barrier_to_nonradiative_capture_eV": 4.99, "emission_peak_if_radiative_eV": 5.21, "emission_width_at_300_K_eV": 0.74}}, "structure": {"origin_choice": 2, "cell": {"a": 6.582, "c": 5.971}, "sites": [["Hf", "4a", 0, 0.75, 0.125], ["Si", "4b", 0, 0.25, 0.375], ["O", "16h", 0, 0.0654, 0.1949]], "relaxed_in": "r²SCAN", "starting_structure": "a measured one from the Crystallography Open Database"}, "ground_state": {"method": "r²SCAN", "program": "our DFT code", "energy_above_hull_meV_per_atom": 0, "magnetic_order": "none"}, "notes_on_the_results": {"notes": ["VASP then relaxed the perfect cell and four of the defect's structures in HSE06, on the same lattice. The perfect cell's atoms moved by up to 0.01 Å, which gained 0.01 eV, and the defect's structures were given the same moves beforehand. The valence-band top is the perfect cell's highest level, moved by r²SCAN's step from its k-point to the true top. The gap of 7.23 eV is HSE06's by our DFT code on r²SCAN's structure, less the 0.01 eV by which relaxing narrowed it at the cell's k-point. These values leave out spin–orbit coupling, which hardly changes the ground state's gap.", "With r²SCAN, VASP also relaxed the states that are stable or nearly so in a larger supercell, of 252 atoms whose images lie 14.5 Å apart, and corrected them likewise. That changed their energies by −0.02 eV at 0 and +0.01 eV at −1. HSE06 wasn't run in that cell, and its energies at those charges are given the same changes.", "As the Fermi level rises through the gap, the defect's charge goes from 0 to −1. (0/−1) lies 0.66 eV above the valence-band top and 6.57 eV below the conduction-band bottom. No positive state was found to be stable in the gap (but no starting structure put a second hole into the first one's distortion).", "Counting from the valence-band top, the study from r²SCAN's energies, in HSE06's gap of 7.24 eV on r²SCAN's structure, has (0/−1) at 1.15 eV. That study's energy at a charge of 0 isn't plain r²SCAN's, whose self-interaction tends to spread a carrier. The trapped hole's energy is taken from its orbital, as calculated in the same structure without that carrier.", "At a charge of −1, it has 4 O at 1.73 Å, where Si had 4 O at 1.62 Å. At a charge of 0, with one unpaired electron and 76% of the atoms' spin on one O, it has 4 O at 1.70 to 1.81 Å, where Si had 4 O at 1.62 Å.", "At a charge of +1 it can rearrange, but the best such structure that was found misses being stable by 0.37 eV where it comes nearest: it has 4 O at 1.67 to 1.78 Å, where Si had 4 O at 1.62 Å, and lies 0.4 Å off the site.", "The defect's own relaxation in HSE06 gained 0.02 eV at +1, 0.01 eV at 0 and 0.01 eV at −1. With self-interaction taken out, the study in r²SCAN traps a hole 1.15 eV from the valence-band top, at a charge of 0. Methods can differ by half an eV or more on such a carrier, even on one structure.", "At a charge of 0 the defect can capture an electron from the conduction-band bottom, which frees 6.57 eV. The atoms then move, by 2.7 amu^½ Å in mass-weighted distance, and give 1.36 eV to phonons, so the emission peaks at 5.21 eV. Of that relaxation, 0.38 eV is the correction for the cell's size, mostly for the ions' polarisation beyond it. The motion and its forces are only those within the cell. By the forces that set off that motion, the phonons' mean energy is 61 meV, and so the Huang–Rhys factor is 22. That makes the band 0.68 eV wide at half its height in the cold, and 0.74 eV at 300 K. The two states' parabolas cross 5.0 eV up, which is the classical barrier to capture without light. Any error in HSE06's gap passes into these energies. Stiff modes rule the phonons' mean energy, so the Huang–Rhys factor is a lower bound. In our one test, HSE06 put the emission of C in GaN 0.6 eV too low.", "HSE06 often makes so wide a gap too narrow, by a few tenths of an eV or, in the widest, by over 2 eV, so levels may lie further from one edge or both than is given, and one just inside the true gap may be missed."]}, "run_times": {"this_property": ["Our DFT code, r²SCAN single point (12 atoms, 4×4×4 k-mesh): 4 s on 4 vCPUs (AMD EPYC 9R45).", "Our DFT code, HSE06 single point with band energies (12 atoms, 45 k-points, bands at 6 k-points): 41 s on 16 vCPUs (AMD EPYC).", "Our DFT code, r²SCAN single point with band energies (12 atoms, 192 k-points, bands at 4 k-points): 10 s on 4 vCPUs (AMD EPYC).", "Our DFT code, r²SCAN DFPT Γ-point phonons, permittivity and Born charges with their ground state (12 atoms, 4×4×4 k-mesh, further k-points of its own for the field's response): 31 s on 4 vCPUs (AMD EPYC 9R45).", "pydefect, finite-size charge corrections, 17 runs: 2 to 4 s each on 4 vCPUs, summing to 45 s.", "Its runs, timed or not, include those on the perfect crystal, and the semilocal search for the defect's structures."]}}